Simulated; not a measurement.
{"formula": "NbW5", "space_group": "Cmmm", "property": "plasma frequency and Fermi velocity", "method": {"name": "r²SCAN", "program": "The DFT code and BoltzTraP2 26.3.1", "known_error": "In our tests on 28 metals, its plasma frequencies missed the measured ones by 13% in the median and were mostly too high, most of all in the magnets Fe and FeSn, at 1.7 and 2.6 times the measured."}, "notes": ["BoltzTraP2 interpolated the bands from 6562 irreducible k-points. The sums over the Fermi surface are at 300 K, without spin–orbit coupling. The plasma frequency is Drude's, unscreened. All electrons are taken to have one mean free path λ, which isn't calculated. Correlations that make electrons heavier are left out."], "structure": {"cell": {"a": 4.507, "b": 9.567, "c": 4.507}, "sites": [["Nb", "2a", 0, 0, 0], ["W", "2c", 0.5, 0, 0.5], ["W", "4i", 0, 0.3316, 0], ["W", "4j", 0, 0.1678, 0.5]], "relaxed_in": "r²SCAN", "starting_structure": "a calculated one from the Alexandria database"}, "values": {"plasma_frequency_eV": 6.75, "rms_fermi_velocity_1e5_m_per_s": 8.79, "resistivity_times_mean_free_path_1e-16_ohm_m2": 10.2, "lowest_plasma_frequency_eV": 6.68, "highest_plasma_frequency_eV": 6.86, "resistivity_times_mean_free_path_along_best_axis_1e-16_ohm_m2": 10.0, "resistivity_times_mean_free_path_along_worst_axis_1e-16_ohm_m2": 10.6}, "ground_state": {"method": "r²SCAN", "program": "dft", "energy_above_hull_meV_per_atom": 0, "magnetic_order": "none"}, "notes_on_the_results": {"notes": ["The plasma frequency is 6.86 eV along a, 6.71 along b and 6.68 along c, with a root mean square of 6.75.", "The resistivity times λ is 10.0 × 10⁻¹⁶ Ω m² along b, 10.0 along a and 10.6 along c, with a harmonic mean of 10.2."]}, "run_times": {"this_property": ["r²SCAN single point with band energies, 5 runs (6 atoms, 480 k-points): from 14 s (bands at 138 k-points) to 19 s (bands at 320 k-points) on 4 vCPUs (AMD EPYC), summing to 79 s.", "r²SCAN single point with band energies, 8 runs (6 atoms, 480 k-points): from 8 s (bands at 360 k-points) to 17 s (bands at 1,641 k-points) on 16 vCPUs (AMD EPYC), summing to 99 s.", "BoltzTraP2, band interpolation and Boltzmann transport, 4 runs (6 atoms, 6 bands): from 10 s (138 irreducible k-points) to 34 s (2,360 irreducible k-points) on 4 vCPUs (AMD EPYC), summing to 72 s.", "BoltzTraP2, band interpolation and Boltzmann transport (6 atoms, 6 bands, 6,562 irreducible k-points): 2.5 min on 32 vCPUs (Intel Xeon).", "Together these used 1.9 vCPU-hours."]}}